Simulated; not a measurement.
{"material": "amorphous Zr₀.₆Ti₀.₄O₁.₂₂N₀.₅₂ on GaN", "family": "amorphous insulators on GaN and silicon carbide", "design": {"channel": "GaN", "host": "Zr", "guest": "Ti", "share": 0.4, "nitrogen": 0.3}, "what": "one periodic stack of amorphous Zr₀.₆Ti₀.₄O₁.₂₂N₀.₅₂ and GaN(0001), with two interfaces", "formula": "Ga120Ti16Zr24H18N144O53", "method": "Quenched from the melt with the learned potential PET-MAD, and partly relaxed in r²SCAN with the channel's inner planes held. The barriers use this stack's line-up, HSE06 edges for the channel, and dielectric-dependent PBE0 edges for the vibrating glass. The channel is two mirrored halves, whose backs are capped with hydrogen and face each other across a gap.", "check_against_measurements": {"summary": "Barriers for holes were compared with 18 photoemission values from three groups, mostly of simple oxides on GaN. A change of insulator within one group's values was 0.63 eV off, against 1.03 eV for predicting no change, but among the metal oxides alone it was hardly better than predicting no change. Barriers for electrons failed the same check (1.6 eV off, no better than no change), and oxynitrides, the interface's own dipole and the other properties are unchecked.", "properties": {"barrier for holes": {"bar": "missed, with an error in a change of 0.63 eV, where 0.5 was allowed and predicting no change gives 1.03", "least_change_taken_as_resolved": "0.65 eV"}}, "failed": {"barrier for electrons": "an error in a change of 1.63 eV, against a bar of 0.50 and 1.60 for predicting no change"}}, "known_limit": "Against 12 measured cases on GaN and SiC, ten of this method's conduction edges were within about 0.8 eV, as often high as low. MgO's was about 3 eV too low, and that of an oxide of Al and Ti 1.5 eV too high. So a change in the barrier for electrons between insulators was no better than predicting none.", "caveats": ["By our own rule, a cell is partly crystallised if its cations' strongest Bragg peak is over half a perfect crystal's. Glassy ones have 0.15 to 0.4 of it, and some lie between.", "The hybrid's gaps of these glasses can miss those of real films by about 2 eV either way. Silica's is 9.9 eV against a measured 8.9 (Afanas'ev and Stesmans, 2000), and MgO's barriers on GaN are 2.3 eV for holes and 0.1 for electrons, against a measured 1.2 and 2.8 (Supardan and colleagues, 2019)."], "against_photoemission": "This very pair wasn't compared. In the check's ZrO₂ on GaN, the insulator's conduction edge over the channel's valence edge is 0.32 eV below one group's measured value, and the barrier for holes is 0.75 eV above one group's measured value. Nitrogen moves the valence edge, and this design may miss by another amount.", "quench_ps": 13.8, "partly_crystallised": false, "strongest_bragg_peak_of_the_cations": 0.384, "barriers_ev": {"electrons": 0.451, "holes": -0.014}, "r2scan_gap_at_one_k_point_ev": 1.969, "largest_force_left_ev_angstrom": 0.086, "structure_from_learned_potential": {"lattice_angstrom": [[9.567, 5.524, 0.0], [-9.567, 5.524, 0.0], [0.0, 0.0, 44.25]], "sites_fractional": [["Ga", 0.0045, 0.5073, 0.6345], ["Ga", 0.1753, 0.841, 0.6358], ["Ga", 0.0068, 0.0107, 0.6311], ["Ga", 0.1745, 0.344, 0.634], ["Ga", 0.34, 0.6724, 0.6341], ["Ga", 0.3407, 0.1732, 0.6363], ["Ga", 0.5042, 0.5044, 0.6331], ["Ga", 0.6721, 0.839, 0.6331], ["Ga", 0.5045, 0.0044, 0.6355], ["Ga", 0.6706, 0.3396, 0.6358], ["Ga", 0.836, 0.6687, 0.6333], ["Ga", 0.8394, 0.1733, 0.6323], ["N", 0.1718, 0.6733, 0.6199], ["N", 0.3393, 0.0072, 0.6209], ["N", 0.177, 0.1771, 0.6198], ["N", 0.3401, 0.5074, 0.619], ["N", 0.5043, 0.84, 0.6195], ["N", 0.5039, 0.3367, 0.6199], ["N", 0.671, 0.6705, 0.6195], ["N", 0.838, 0.0056, 0.6186], ["N", 0.6683, 0.1716, 0.62], ["N", 0.8365, 0.5026, 0.6197], ["N", 0.0055, 0.8386, 0.6204], ["N", 0.0076, 0.3426, 0.6197], ["Ga", 0.1673, 0.6675, 0.5758], ["Ga", 0.3342, 0.001, 0.5761], ["Ga", 0.1692, 0.1688, 0.5754], ["Ga", 0.3343, 0.5011, 0.5752], ["Ga", 0.5002, 0.8346, 0.5755], ["Ga", 0.5002, 0.3328, 0.5758], ["Ga", 0.667, 0.6667, 0.5752], ["Ga", 0.8334, 0.0005, 0.5747], ["Ga", 0.6659, 0.1672, 0.5758], ["Ga", 0.8334, 0.4995, 0.5755], ["Ga", 0.0011, 0.8335, 0.5756], ["Ga", 0.0016, 0.3351, 0.5754], ["N", 0.0, 0.5, 0.5609], ["N", 0.1667, 0.8333, 0.5609], ["N", 0.0, 0.0, 0.5609], ["N", 0.1667, 0.3333, 0.5609], ["N", 0.3333, 0.6667, 0.5609], ["N", 0.3333, 0.1667, 0.5609], ["N", 0.5, 0.5, 0.5609], ["N", 0.6667, 0.8333, 0.5609], ["N", 0.5, 0.0, 0.5609], ["N", 0.6667, 0.3333, 0.5609], ["N", 0.8333, 0.6667, 0.5609], ["N", 0.8333, 0.1667, 0.5609], ["Ga", 0.0, 0.5, 0.5167], ["Ga", 0.1667, 0.8333, 0.5167], ["Ga", 0.0, 0.0, 0.5167], ["Ga", 0.1667, 0.3333, 0.5167], ["Ga", 0.3333, 0.6667, 0.5167], ["Ga", 0.3333, 0.1667, 0.5167], ["Ga", 0.5, 0.5, 0.5167], ["Ga", 0.6667, 0.8333, 0.5167], ["Ga", 0.5, 0.0, 0.5167], ["Ga", 0.6667, 0.3333, 0.5167], ["Ga", 0.8333, 0.6667, 0.5167], ["Ga", 0.8333, 0.1667, 0.5167], ["N", 0.1667, 0.6667, 0.5022], ["N", 0.3333, 1.0, 0.5022], ["N", 0.1667, 0.1667, 0.5022], ["N", 0.3333, 0.5, 0.5022], ["N", 0.5, 0.8333, 0.5022], ["N", 0.5, 0.3333, 0.5022], ["N", 0.6667, 0.6667, 0.5022], ["N", 0.8333, 1.0, 0.5022], ["N", 0.6667, 0.1667, 0.5022], ["N", 0.8333, 0.5, 0.5022], ["N", 0.0, 0.8333, 0.5022], ["N", 1.0, 0.3333, 0.5022], ["Ga", 0.1667, 0.6667, 0.458], ["Ga", 0.3333, 1.0, 0.458], ["Ga", 0.1667, 0.1667, 0.458], ["Ga", 0.3333, 0.5, 0.458], ["Ga", 0.5, 0.8333, 0.458], ["Ga", 0.5, 0.3333, 0.458], ["Ga", 0.6667, 0.6667, 0.458], ["Ga", 0.8333, 1.0, 0.458], ["Ga", 0.6667, 0.1667, 0.458], ["Ga", 0.8333, 0.5, 0.458], ["Ga", 0.0, 0.8333, 0.458], ["Ga", 1.0, 0.3333, 0.458], ["N", 0.0, 0.5, 0.4435], ["N", 0.1667, 0.8333, 0.4435], ["N", 0.0, 0.0, 0.4435], ["N", 0.1667, 0.3333, 0.4435], ["N", 0.3333, 0.6667, 0.4435], ["N", 0.3333, 0.1667, 0.4435], ["N", 0.5, 0.5, 0.4435], ["N", 0.6667, 0.8333, 0.4435], ["N", 0.5, 0.0, 0.4435], ["N", 0.6667, 0.3333, 0.4435], ["N", 0.8333, 0.6667, 0.4435], ["N", 0.8333, 0.1667, 0.4435], ["Ga", 0.0, 0.5, 0.3993], ["Ga", 0.1667, 0.8333, 0.3993], ["Ga", 0.0, 0.0, 0.3993], ["Ga", 0.1667, 0.3333, 0.3993], ["Ga", 0.3333, 0.6667, 0.3993], ["Ga", 0.3333, 0.1667, 0.3993], ["Ga", 0.5, 0.5, 0.3993], ["Ga", 0.6667, 0.8333, 0.3993], ["Ga", 0.5, 0.0, 0.3993], ["Ga", 0.6667, 0.3333, 0.3993], ["Ga", 0.8333, 0.6667, 0.3993], ["Ga", 0.8333, 0.1667, 0.3993], ["N", 0.1667, 0.6667, 0.3848], ["N", 0.3333, 1.0, 0.3848], ["N", 0.1667, 0.1667, 0.3848], ["N", 0.3333, 0.5, 0.3848], ["N", 0.5, 0.8333, 0.3848], ["N", 0.5, 0.3333, 0.3848], ["N", 0.6667, 0.6667, 0.3848], ["N", 0.8333, 1.0, 0.3848], ["N", 0.6667, 0.1667, 0.3848], ["N", 0.8333, 0.5, 0.3848], ["N", 0.0, 0.8333, 0.3848], ["N", 1.0, 0.3333, 0.3848], ["H", 0.3333, 1.0, 0.3618], ["H", 0.1667, 0.1667, 0.3618], ["H", 0.3333, 0.5, 0.3618], ["H", 0.5, 0.8333, 0.3618], ["H", 0.6667, 0.6667, 0.3618], ["H", 0.6667, 0.1667, 0.3618], ["H", 0.8333, 0.5, 0.3618], ["H", 0.0, 0.8333, 0.3618], ["H", 1.0, 0.3333, 0.3618], ["Ga", 0.9957, 0.4946, 0.0018], ["Ga", 0.1625, 0.8291, 0.9968], ["Ga", 0.9996, 0.9967, 0.9983], ["Ga", 0.1649, 0.3294, 0.0025], ["Ga", 0.328, 0.6638, 0.0005], ["Ga", 0.3304, 0.1635, 0.0], ["Ga", 0.496, 0.4974, 0.9991], ["Ga", 0.6645, 0.8322, 0.0013], ["Ga", 0.4954, 0.9996, 0.0007], ["Ga", 0.6614, 0.3302, 0.9991], ["Ga", 0.8258, 0.662, 0.9997], ["Ga", 0.8313, 0.1644, 0.0008], ["N", 0.1621, 0.6653, 0.0144], ["N", 0.3267, 0.9952, 0.0138], ["N", 0.1642, 0.1619, 0.0145], ["N", 0.3316, 0.4997, 0.0146], ["N", 0.4959, 0.8321, 0.0139], ["N", 0.496, 0.3304, 0.0144], ["N", 0.6609, 0.6638, 0.0147], ["N", 0.8343, 0.9981, 0.0145], ["N", 0.6633, 0.1657, 0.0145], ["N", 0.8277, 0.4954, 0.0141], ["N", 0.9969, 0.828, 0.0135], ["N", 0.9979, 0.3294, 0.0153], ["Ga", 0.1661, 0.6674, 0.0585], ["Ga", 0.3318, 0.9989, 0.0583], ["Ga", 0.1664, 0.1653, 0.0587], ["Ga", 0.3338, 0.5004, 0.0588], ["Ga", 0.4994, 0.8331, 0.0586], ["Ga", 0.5, 0.3332, 0.0584], ["Ga", 0.666, 0.666, 0.0587], ["Ga", 0.8343, 0.9997, 0.0585], ["Ga", 0.6663, 0.167, 0.0587], ["Ga", 0.8322, 0.4994, 0.0585], ["Ga", 0.0001, 0.8328, 0.0578], ["Ga", 0.9994, 0.3326, 0.0592], ["N", 0.0, 0.5, 0.0732], ["N", 0.1667, 0.8333, 0.0732], ["N", 0.0, 0.0, 0.0732], ["N", 0.1667, 0.3333, 0.0732], ["N", 0.3333, 0.6667, 0.0732], ["N", 0.3333, 0.1667, 0.0732], ["N", 0.5, 0.5, 0.0732], ["N", 0.6667, 0.8333, 0.0732], ["N", 0.5, 0.0, 0.0732], ["N", 0.6667, 0.3333, 0.0732], ["N", 0.8333, 0.6667, 0.0732], ["N", 0.8333, 0.1667, 0.0732], ["Ga", 0.0, 0.5, 0.1174], ["Ga", 0.1667, 0.8333, 0.1174], ["Ga", 0.0, 0.0, 0.1174], ["Ga", 0.1667, 0.3333, 0.1174], ["Ga", 0.3333, 0.6667, 0.1174], ["Ga", 0.3333, 0.1667, 0.1174], ["Ga", 0.5, 0.5, 0.1174], ["Ga", 0.6667, 0.8333, 0.1174], ["Ga", 0.5, 0.0, 0.1174], ["Ga", 0.6667, 0.3333, 0.1174], ["Ga", 0.8333, 0.6667, 0.1174], ["Ga", 0.8333, 0.1667, 0.1174], ["N", 0.1667, 0.6667, 0.1319], ["N", 0.3333, 1.0, 0.1319], ["N", 0.1667, 0.1667, 0.1319], ["N", 0.3333, 0.5, 0.1319], ["N", 0.5, 0.8333, 0.1319], ["N", 0.5, 0.3333, 0.1319], ["N", 0.6667, 0.6667, 0.1319], ["N", 0.8333, 1.0, 0.1319], ["N", 0.6667, 0.1667, 0.1319], ["N", 0.8333, 0.5, 0.1319], ["N", 0.0, 0.8333, 0.1319], ["N", 1.0, 0.3333, 0.1319], ["Ga", 0.1667, 0.6667, 0.1761], ["Ga", 0.3333, 1.0, 0.1761], ["Ga", 0.1667, 0.1667, 0.1761], ["Ga", 0.3333, 0.5, 0.1761], ["Ga", 0.5, 0.8333, 0.1761], ["Ga", 0.5, 0.3333, 0.1761], ["Ga", 0.6667, 0.6667, 0.1761], ["Ga", 0.8333, 1.0, 0.1761], ["Ga", 0.6667, 0.1667, 0.1761], ["Ga", 0.8333, 0.5, 0.1761], ["Ga", 0.0, 0.8333, 0.1761], ["Ga", 1.0, 0.3333, 0.1761], ["N", 0.0, 0.5, 0.1905], ["N", 0.1667, 0.8333, 0.1905], ["N", 0.0, 0.0, 0.1905], ["N", 0.1667, 0.3333, 0.1905], ["N", 0.3333, 0.6667, 0.1905], ["N", 0.3333, 0.1667, 0.1905], ["N", 0.5, 0.5, 0.1905], ["N", 0.6667, 0.8333, 0.1905], ["N", 0.5, 0.0, 0.1905], ["N", 0.6667, 0.3333, 0.1905], ["N", 0.8333, 0.6667, 0.1905], ["N", 0.8333, 0.1667, 0.1905], ["Ga", 0.0, 0.5, 0.2348], ["Ga", 0.1667, 0.8333, 0.2348], ["Ga", 0.0, 0.0, 0.2348], ["Ga", 0.1667, 0.3333, 0.2348], ["Ga", 0.3333, 0.6667, 0.2348], ["Ga", 0.3333, 0.1667, 0.2348], ["Ga", 0.5, 0.5, 0.2348], ["Ga", 0.6667, 0.8333, 0.2348], ["Ga", 0.5, 0.0, 0.2348], ["Ga", 0.6667, 0.3333, 0.2348], ["Ga", 0.8333, 0.6667, 0.2348], ["Ga", 0.8333, 0.1667, 0.2348], ["N", 0.1667, 0.6667, 0.2492], ["N", 0.3333, 1.0, 0.2492], ["N", 0.1667, 0.1667, 0.2492], ["N", 0.3333, 0.5, 0.2492], ["N", 0.5, 0.8333, 0.2492], ["N", 0.5, 0.3333, 0.2492], ["N", 0.6667, 0.6667, 0.2492], ["N", 0.8333, 1.0, 0.2492], ["N", 0.6667, 0.1667, 0.2492], ["N", 0.8333, 0.5, 0.2492], ["N", 0.0, 0.8333, 0.2492], ["N", 1.0, 0.3333, 0.2492], ["H", 0.3333, 1.0, 0.2723], ["H", 0.1667, 0.1667, 0.2723], ["H", 0.3333, 0.5, 0.2723], ["H", 0.5, 0.8333, 0.2723], ["H", 0.6667, 0.6667, 0.2723], ["H", 0.6667, 0.1667, 0.2723], ["H", 0.8333, 0.5, 0.2723], ["H", 0.0, 0.8333, 0.2723], ["H", 1.0, 0.3333, 0.2723], ["O", 0.6323, 0.3219, 0.9559], ["Zr", 0.3391, 0.0054, 0.7155], ["Zr", 0.9589, 0.6257, 0.9326], ["Zr", 0.6329, 0.6282, 0.7579], ["Zr", 0.9971, 0.8545, 0.6951], ["O", 0.5121, 0.0064, 0.6794], ["O", 0.1155, 0.734, 0.7993], ["O", 0.4132, 0.5981, 0.8634], ["O", 0.604, 0.9385, 0.8551], ["O", 0.6593, 0.4977, 0.8493], ["O", 0.1981, 0.3574, 0.676], ["Zr", 0.6938, 0.2371, 0.7699], ["O", 0.4947, 0.0144, 0.9581], ["N", 0.876, 0.8694, 0.8493], ["Zr", 0.5505, 0.8681, 0.8093], ["Ti", 0.4936, 0.1646, 0.9335], ["Ti", 0.8169, 0.8343, 0.8091], ["N", 0.1589, 0.014, 0.7258], ["O", 0.7777, 0.9921, 0.8122], ["Zr", 0.3862, 0.0647, 0.8059], ["O", 0.6646, 0.5019, 0.7273], ["O", 0.672, 0.8478, 0.959], ["O", 0.5589, 0.037, 0.7879], ["O", 0.1272, 0.6036, 0.9141], ["N", 0.9562, 0.6225, 0.8445], ["Ti", 0.3213, 0.5135, 0.7056], ["N", 0.8107, 0.6726, 0.7877], ["O", 0.3008, 0.6568, 0.9584], ["N", 0.8142, 0.397, 0.8024], ["O", 0.4699, 0.8159, 0.9112], ["N", 0.2036, 0.1826, 0.9026], ["Zr", 0.4537, 0.9657, 0.8743], ["N", 0.9888, 0.9723, 0.7854], ["Zr", 0.5051, 0.5199, 0.8311], ["O", 0.0332, 0.3316, 0.9053], ["N", 0.1839, 0.5333, 0.727], ["O", 0.2972, 0.1758, 0.7868], ["O", 0.0565, 0.4955, 0.7794], ["O", 0.4962, 0.4833, 0.6753], ["O", 0.6779, 0.8282, 0.77], ["Ti", 0.6341, 0.4894, 0.9337], ["O", 0.3388, 0.0388, 0.9054], ["Zr", 0.6981, 0.1846, 0.6986], ["Ti", 0.9191, 0.5948, 0.8011], ["Ti", 0.0646, 0.8814, 0.7577], ["N", 0.8374, 0.3496, 0.7306], ["N", 0.3047, 0.4773, 0.9136], ["O", 0.614, 0.7239, 0.8236], ["Zr", 0.9795, 0.3292, 0.8142], ["N", 0.488, 0.4722, 0.9563], ["N", 0.7994, 0.6414, 0.9568], ["Zr", 0.1872, 0.3706, 0.8725], ["Zr", 0.8267, 0.8344, 0.9335], ["O", 0.8878, 0.8722, 0.7307], ["O", 0.6463, 0.6507, 0.9052], ["Ti", 0.1867, 0.6823, 0.6947], ["N", 0.3399, 0.6692, 0.6773], ["N", 0.0206, 0.7081, 0.7316], ["O", 0.6024, 0.1177, 0.9067], ["O", 0.1379, 0.4962, 0.8443], ["Ti", 0.313, 0.3382, 0.7704], ["Zr", 0.8276, 0.0361, 0.8581], ["Ti", 0.1201, 0.4427, 0.9353], ["Zr", 0.6902, 0.3249, 0.8403], ["N", 0.0092, 0.9752, 0.9554], ["N", 0.4811, 0.4881, 0.7857], ["O", 0.0119, 0.1938, 0.7293], ["O", 0.8494, 0.671, 0.6757], ["O", 0.5281, 0.1727, 0.7313], ["N", 0.1542, 0.3101, 0.7904], ["O", 0.8053, 0.5207, 0.9035], ["Zr", 0.1639, 0.191, 0.7036], ["O", 0.5578, 0.2576, 0.8019], ["N", 0.1878, 0.8508, 0.6794], ["N", 0.871, 0.2114, 0.7752], ["N", 0.0301, 0.2007, 0.8466], ["O", 0.485, 0.3154, 0.9087], ["O", 0.7906, 0.9718, 0.9047], ["Zr", 0.1695, 0.6939, 0.8431], ["O", 0.24, 0.0594, 0.8409], ["O", 0.0121, 0.5405, 0.6769], ["O", 0.8067, 0.2322, 0.8472], ["O", 0.6648, 0.8387, 0.674], ["Ti", 0.2777, 0.7625, 0.9297], ["N", 0.9801, 0.8108, 0.9073], ["Zr", 0.8424, 0.6819, 0.87], ["O", 0.1723, 0.3279, 0.9602], ["Ti", 0.3157, 0.323, 0.9351], ["O", 0.4963, 0.6547, 0.7254], ["O", 0.3542, 0.1829, 0.6806], ["O", 0.6867, 0.0175, 0.7271], ["Ti", 0.5154, 0.3652, 0.6994], ["O", 0.9911, 0.4799, 0.9598], ["Ti", 0.1354, 0.9684, 0.9286], ["Zr", 0.8476, 0.02, 0.7556], ["O", 0.3299, 0.1609, 0.9569], ["N", 0.6688, 0.3502, 0.6794], ["O", 0.3731, 0.7156, 0.7884], ["Ti", 0.3305, 0.1807, 0.8764], ["O", 0.0315, 0.0309, 0.6729], ["N", 0.3389, 0.3529, 0.7265], ["O", 0.4965, 0.1507, 0.8533], ["O", 0.2599, 0.7986, 0.8816], ["Ti", 0.4685, 0.6429, 0.9017], ["Zr", 0.6702, 0.012, 0.9346], ["Zr", 0.8516, 0.5264, 0.7077], ["O", 0.8388, 0.1885, 0.6729], ["Ti", 0.0029, 0.3554, 0.7463], ["O", 0.3409, 0.8205, 0.7247], ["Zr", 0.5376, 0.8353, 0.7036], ["Zr", 0.1232, 0.1286, 0.8151], ["N", 0.1669, 0.824, 0.9518], ["Zr", 0.2202, 0.6955, 0.7635], ["O", 0.3406, 0.3335, 0.8515], ["O", 0.8091, 0.152, 0.9599], ["O", 0.2677, 0.9331, 0.7661], ["O", 0.3687, 0.8855, 0.83]]}, "structure_after_r2scan": {"lattice_angstrom": [[9.567, 5.524, 0.0], [-9.567, 5.524, 0.0], [0.0, 0.0, 44.25]], "sites_fractional": [["Ga", 0.0037, 0.505, 0.6347], ["Ga", 0.1739, 0.8385, 0.6363], ["Ga", 0.0064, 0.0073, 0.6313], ["Ga", 0.174, 0.3409, 0.634], ["Ga", 0.3399, 0.6699, 0.6337], ["Ga", 0.3397, 0.1705, 0.6363], ["Ga", 0.5032, 0.5016, 0.6338], ["Ga", 0.6711, 0.8372, 0.633], ["Ga", 0.5035, 0.002, 0.6353], ["Ga", 0.6701, 0.3378, 0.6357], ["Ga", 0.8361, 0.667, 0.6336], ["Ga", 0.839, 0.1709, 0.6324], ["N", 0.1712, 0.6708, 0.6199], ["N", 0.3385, 0.005, 0.6208], ["N", 0.1761, 0.1742, 0.6197], ["N", 0.3397, 0.5044, 0.6189], ["N", 0.5039, 0.8383, 0.6192], ["N", 0.5031, 0.3348, 0.62], ["N", 0.6701, 0.6682, 0.6199], ["N", 0.8381, 0.0036, 0.6187], ["N", 0.6681, 0.1695, 0.62], ["N", 0.8364, 0.5012, 0.6197], ["N", 0.0046, 0.836, 0.6201], ["N", 0.0072, 0.3404, 0.6198], ["Ga", 0.1672, 0.6674, 0.5759], ["Ga", 0.3341, 0.0008, 0.5763], ["Ga", 0.1692, 0.1686, 0.5755], ["Ga", 0.3343, 0.5007, 0.5752], ["Ga", 0.5001, 0.8343, 0.5754], ["Ga", 0.5002, 0.3329, 0.5759], ["Ga", 0.6669, 0.6665, 0.5755], ["Ga", 0.8336, 0.0004, 0.5749], ["Ga", 0.6659, 0.167, 0.5759], ["Ga", 0.8335, 0.4995, 0.5756], ["Ga", 0.001, 0.8331, 0.5757], ["Ga", 0.0015, 0.335, 0.5756], ["N", 0.0, 0.5, 0.5609], ["N", 0.1667, 0.8333, 0.5609], ["N", 0.0, 0.0, 0.5609], ["N", 0.1667, 0.3333, 0.5609], ["N", 0.3333, 0.6667, 0.5609], ["N", 0.3333, 0.1667, 0.5609], ["N", 0.5, 0.5, 0.5609], ["N", 0.6667, 0.8333, 0.5609], ["N", 0.5, 0.0, 0.5609], ["N", 0.6667, 0.3333, 0.5609], ["N", 0.8333, 0.6667, 0.5609], ["N", 0.8333, 0.1667, 0.5609], ["Ga", 0.0, 0.5, 0.5167], ["Ga", 0.1667, 0.8333, 0.5167], ["Ga", 0.0, 0.0, 0.5167], ["Ga", 0.1667, 0.3333, 0.5167], ["Ga", 0.3333, 0.6667, 0.5167], ["Ga", 0.3333, 0.1667, 0.5167], ["Ga", 0.5, 0.5, 0.5167], ["Ga", 0.6667, 0.8333, 0.5167], ["Ga", 0.5, 0.0, 0.5167], ["Ga", 0.6667, 0.3333, 0.5167], ["Ga", 0.8333, 0.6667, 0.5167], ["Ga", 0.8333, 0.1667, 0.5167], ["N", 0.1667, 0.6667, 0.5022], ["N", 0.3333, 1.0, 0.5022], ["N", 0.1667, 0.1667, 0.5022], ["N", 0.3333, 0.5, 0.5022], ["N", 0.5, 0.8333, 0.5022], ["N", 0.5, 0.3333, 0.5022], ["N", 0.6667, 0.6667, 0.5022], ["N", 0.8333, 1.0, 0.5022], ["N", 0.6667, 0.1667, 0.5022], ["N", 0.8333, 0.5, 0.5022], ["N", 0.0, 0.8333, 0.5022], ["N", 1.0, 0.3333, 0.5022], ["Ga", 0.1667, 0.6667, 0.458], ["Ga", 0.3333, 1.0, 0.458], ["Ga", 0.1667, 0.1667, 0.458], ["Ga", 0.3333, 0.5, 0.458], ["Ga", 0.5, 0.8333, 0.458], ["Ga", 0.5, 0.3333, 0.458], ["Ga", 0.6667, 0.6667, 0.458], ["Ga", 0.8333, 1.0, 0.458], ["Ga", 0.6667, 0.1667, 0.458], ["Ga", 0.8333, 0.5, 0.458], ["Ga", 0.0, 0.8333, 0.458], ["Ga", 1.0, 0.3333, 0.458], ["N", 0.0, 0.5, 0.4435], ["N", 0.1667, 0.8333, 0.4435], ["N", 0.0, 0.0, 0.4435], ["N", 0.1667, 0.3333, 0.4435], ["N", 0.3333, 0.6667, 0.4435], ["N", 0.3333, 0.1667, 0.4435], ["N", 0.5, 0.5, 0.4435], ["N", 0.6667, 0.8333, 0.4435], ["N", 0.5, 0.0, 0.4435], ["N", 0.6667, 0.3333, 0.4435], ["N", 0.8333, 0.6667, 0.4435], ["N", 0.8333, 0.1667, 0.4435], ["Ga", 0.0, 0.5, 0.3993], ["Ga", 0.1667, 0.8333, 0.3993], ["Ga", 0.0, 0.0, 0.3993], ["Ga", 0.1667, 0.3333, 0.3993], ["Ga", 0.3333, 0.6667, 0.3993], ["Ga", 0.3333, 0.1667, 0.3993], ["Ga", 0.5, 0.5, 0.3993], ["Ga", 0.6667, 0.8333, 0.3993], ["Ga", 0.5, 0.0, 0.3993], ["Ga", 0.6667, 0.3333, 0.3993], ["Ga", 0.8333, 0.6667, 0.3993], ["Ga", 0.8333, 0.1667, 0.3993], ["N", 0.1667, 0.6667, 0.3848], ["N", 0.3333, 1.0, 0.3848], ["N", 0.1667, 0.1667, 0.3848], ["N", 0.3333, 0.5, 0.3848], ["N", 0.5, 0.8333, 0.3848], ["N", 0.5, 0.3333, 0.3848], ["N", 0.6667, 0.6667, 0.3848], ["N", 0.8333, 1.0, 0.3848], ["N", 0.6667, 0.1667, 0.3848], ["N", 0.8333, 0.5, 0.3848], ["N", 0.0, 0.8333, 0.3848], ["N", 1.0, 0.3333, 0.3848], ["H", 0.3333, 1.0, 0.3618], ["H", 0.1667, 0.1667, 0.3618], ["H", 0.3333, 0.5, 0.3618], ["H", 0.5, 0.8333, 0.3618], ["H", 0.6667, 0.6667, 0.3618], ["H", 0.6667, 0.1667, 0.3618], ["H", 0.8333, 0.5, 0.3618], ["H", 0.0, 0.8333, 0.3618], ["H", 1.0, 0.3333, 0.3618], ["Ga", 0.9947, 0.4939, 0.0014], ["Ga", 0.1614, 0.8283, 0.9966], ["Ga", 0.9983, 0.9957, 0.9982], ["Ga", 0.1639, 0.3289, 0.0022], ["Ga", 0.3268, 0.6634, 0.0002], ["Ga", 0.3296, 0.1629, 0.9999], ["Ga", 0.4947, 0.4964, 0.9991], ["Ga", 0.6634, 0.8319, 0.0013], ["Ga", 0.4947, 0.9994, 0.0009], ["Ga", 0.6604, 0.3294, 0.999], ["Ga", 0.8247, 0.661, 0.9994], ["Ga", 0.8302, 0.1638, 0.0007], ["N", 0.1612, 0.6644, 0.0143], ["N", 0.3259, 0.9945, 0.0139], ["N", 0.1634, 0.1616, 0.0145], ["N", 0.3303, 0.4992, 0.0146], ["N", 0.4949, 0.8315, 0.0139], ["N", 0.4955, 0.3296, 0.0146], ["N", 0.6599, 0.6635, 0.0146], ["N", 0.8333, 0.9977, 0.0146], ["N", 0.6628, 0.1656, 0.0146], ["N", 0.8269, 0.4945, 0.0141], ["N", 0.9959, 0.8272, 0.0135], ["N", 0.9971, 0.3289, 0.0152], ["Ga", 0.1661, 0.6675, 0.0583], ["Ga", 0.3315, 0.9988, 0.0582], ["Ga", 0.1661, 0.1652, 0.0586], ["Ga", 0.3338, 0.5005, 0.0587], ["Ga", 0.4993, 0.8331, 0.0585], ["Ga", 0.4996, 0.3329, 0.0584], ["Ga", 0.6659, 0.666, 0.0586], ["Ga", 0.8343, 0.9999, 0.0585], ["Ga", 0.6663, 0.1672, 0.0586], ["Ga", 0.832, 0.4993, 0.0584], ["Ga", 0.0, 0.8325, 0.0577], ["Ga", 0.9996, 0.3327, 0.0591], ["N", 0.0, 0.5, 0.0732], ["N", 0.1667, 0.8333, 0.0732], ["N", 0.0, 0.0, 0.0732], ["N", 0.1667, 0.3333, 0.0732], ["N", 0.3333, 0.6667, 0.0732], ["N", 0.3333, 0.1667, 0.0732], ["N", 0.5, 0.5, 0.0732], ["N", 0.6667, 0.8333, 0.0732], ["N", 0.5, 0.0, 0.0732], ["N", 0.6667, 0.3333, 0.0732], ["N", 0.8333, 0.6667, 0.0732], ["N", 0.8333, 0.1667, 0.0732], ["Ga", 0.0, 0.5, 0.1174], ["Ga", 0.1667, 0.8333, 0.1174], ["Ga", 0.0, 0.0, 0.1174], ["Ga", 0.1667, 0.3333, 0.1174], ["Ga", 0.3333, 0.6667, 0.1174], ["Ga", 0.3333, 0.1667, 0.1174], ["Ga", 0.5, 0.5, 0.1174], ["Ga", 0.6667, 0.8333, 0.1174], ["Ga", 0.5, 0.0, 0.1174], ["Ga", 0.6667, 0.3333, 0.1174], ["Ga", 0.8333, 0.6667, 0.1174], ["Ga", 0.8333, 0.1667, 0.1174], ["N", 0.1667, 0.6667, 0.1319], ["N", 0.3333, 1.0, 0.1319], ["N", 0.1667, 0.1667, 0.1319], ["N", 0.3333, 0.5, 0.1319], ["N", 0.5, 0.8333, 0.1319], ["N", 0.5, 0.3333, 0.1319], ["N", 0.6667, 0.6667, 0.1319], ["N", 0.8333, 1.0, 0.1319], ["N", 0.6667, 0.1667, 0.1319], ["N", 0.8333, 0.5, 0.1319], ["N", 0.0, 0.8333, 0.1319], ["N", 1.0, 0.3333, 0.1319], ["Ga", 0.1667, 0.6667, 0.1761], ["Ga", 0.3333, 1.0, 0.1761], ["Ga", 0.1667, 0.1667, 0.1761], ["Ga", 0.3333, 0.5, 0.1761], ["Ga", 0.5, 0.8333, 0.1761], ["Ga", 0.5, 0.3333, 0.1761], ["Ga", 0.6667, 0.6667, 0.1761], ["Ga", 0.8333, 1.0, 0.1761], ["Ga", 0.6667, 0.1667, 0.1761], ["Ga", 0.8333, 0.5, 0.1761], ["Ga", 0.0, 0.8333, 0.1761], ["Ga", 1.0, 0.3333, 0.1761], ["N", 0.0, 0.5, 0.1905], ["N", 0.1667, 0.8333, 0.1905], ["N", 0.0, 0.0, 0.1905], ["N", 0.1667, 0.3333, 0.1905], ["N", 0.3333, 0.6667, 0.1905], ["N", 0.3333, 0.1667, 0.1905], ["N", 0.5, 0.5, 0.1905], ["N", 0.6667, 0.8333, 0.1905], ["N", 0.5, 0.0, 0.1905], ["N", 0.6667, 0.3333, 0.1905], ["N", 0.8333, 0.6667, 0.1905], ["N", 0.8333, 0.1667, 0.1905], ["Ga", 0.0, 0.5, 0.2348], ["Ga", 0.1667, 0.8333, 0.2348], ["Ga", 0.0, 0.0, 0.2348], ["Ga", 0.1667, 0.3333, 0.2348], ["Ga", 0.3333, 0.6667, 0.2348], ["Ga", 0.3333, 0.1667, 0.2348], ["Ga", 0.5, 0.5, 0.2348], ["Ga", 0.6667, 0.8333, 0.2348], ["Ga", 0.5, 0.0, 0.2348], ["Ga", 0.6667, 0.3333, 0.2348], ["Ga", 0.8333, 0.6667, 0.2348], ["Ga", 0.8333, 0.1667, 0.2348], ["N", 0.1667, 0.6667, 0.2492], ["N", 0.3333, 1.0, 0.2492], ["N", 0.1667, 0.1667, 0.2492], ["N", 0.3333, 0.5, 0.2492], ["N", 0.5, 0.8333, 0.2492], ["N", 0.5, 0.3333, 0.2492], ["N", 0.6667, 0.6667, 0.2492], ["N", 0.8333, 1.0, 0.2492], ["N", 0.6667, 0.1667, 0.2492], ["N", 0.8333, 0.5, 0.2492], ["N", 0.0, 0.8333, 0.2492], ["N", 1.0, 0.3333, 0.2492], ["H", 0.3333, 1.0, 0.2723], ["H", 0.1667, 0.1667, 0.2723], ["H", 0.3333, 0.5, 0.2723], ["H", 0.5, 0.8333, 0.2723], ["H", 0.6667, 0.6667, 0.2723], ["H", 0.6667, 0.1667, 0.2723], ["H", 0.8333, 0.5, 0.2723], ["H", 0.0, 0.8333, 0.2723], ["H", 1.0, 0.3333, 0.2723], ["O", 0.631, 0.3202, 0.9561], ["Zr", 0.3384, 0.0011, 0.7135], ["Zr", 0.956, 0.6222, 0.9321], ["Zr", 0.6249, 0.6196, 0.7581], ["Zr", 0.9905, 0.8491, 0.6967], ["O", 0.5097, 0.0033, 0.6789], ["O", 0.1081, 0.7151, 0.7987], ["O", 0.404, 0.592, 0.863], ["O", 0.6025, 0.937, 0.8548], ["O", 0.6579, 0.4931, 0.8491], ["O", 0.1976, 0.3508, 0.6757], ["Zr", 0.6936, 0.2345, 0.7696], ["O", 0.4955, 0.0151, 0.9586], ["N", 0.8742, 0.8695, 0.8491], ["Zr", 0.5498, 0.8642, 0.8091], ["Ti", 0.4905, 0.1602, 0.9336], ["Ti", 0.8152, 0.8311, 0.809], ["N", 0.1594, 0.0092, 0.7261], ["O", 0.7776, 0.9889, 0.8116], ["Zr", 0.3896, 0.0621, 0.8065], ["O", 0.6619, 0.4958, 0.7274], ["O", 0.6708, 0.8475, 0.9592], ["O", 0.5578, 0.0342, 0.7878], ["O", 0.125, 0.601, 0.9141], ["N", 0.9561, 0.6289, 0.8456], ["Ti", 0.3228, 0.5052, 0.7055], ["N", 0.797, 0.6636, 0.7891], ["O", 0.3004, 0.6571, 0.9583], ["N", 0.8204, 0.3982, 0.8023], ["O", 0.4683, 0.8151, 0.9111], ["N", 0.2006, 0.1768, 0.9034], ["Zr", 0.4518, 0.9622, 0.8742], ["N", 0.9881, 0.9628, 0.7852], ["Zr", 0.5023, 0.516, 0.8312], ["O", 0.0319, 0.3301, 0.905], ["N", 0.1846, 0.5295, 0.725], ["O", 0.2944, 0.1641, 0.7879], ["O", 0.0663, 0.4816, 0.7772], ["O", 0.4922, 0.4766, 0.6758], ["O", 0.6728, 0.8216, 0.7704], ["Ti", 0.6296, 0.4826, 0.9341], ["O", 0.3387, 0.036, 0.9058], ["Zr", 0.6961, 0.1795, 0.6985], ["Ti", 0.9109, 0.5949, 0.8029], ["Ti", 0.0793, 0.8827, 0.7588], ["N", 0.8348, 0.3446, 0.7301], ["N", 0.3038, 0.4738, 0.9136], ["O", 0.6094, 0.7194, 0.8243], ["Zr", 0.9808, 0.3234, 0.8132], ["N", 0.4859, 0.4684, 0.9567], ["N", 0.7971, 0.6377, 0.9566], ["Zr", 0.185, 0.3702, 0.8719], ["Zr", 0.8222, 0.831, 0.9333], ["O", 0.8752, 0.8744, 0.7287], ["O", 0.6409, 0.6482, 0.905], ["Ti", 0.1913, 0.6764, 0.6937], ["N", 0.3416, 0.6647, 0.6766], ["N", 0.0106, 0.707, 0.7331], ["O", 0.6008, 0.1169, 0.907], ["O", 0.1317, 0.4922, 0.844], ["Ti", 0.309, 0.3257, 0.7709], ["Zr", 0.8255, 0.0346, 0.8581], ["Ti", 0.1189, 0.4406, 0.9349], ["Zr", 0.6908, 0.3208, 0.8401], ["N", 0.0044, 0.9715, 0.9555], ["N", 0.4748, 0.4801, 0.786], ["O", 0.0106, 0.1873, 0.7291], ["O", 0.8493, 0.6675, 0.6758], ["O", 0.525, 0.1714, 0.7299], ["N", 0.1525, 0.2982, 0.7914], ["O", 0.8012, 0.5182, 0.9035], ["Zr", 0.1617, 0.1847, 0.7036], ["O", 0.5607, 0.256, 0.8015], ["N", 0.1859, 0.8452, 0.6795], ["N", 0.8686, 0.2071, 0.7744], ["N", 0.0288, 0.1978, 0.8466], ["O", 0.4811, 0.3131, 0.9092], ["O", 0.7883, 0.9702, 0.9048], ["Zr", 0.167, 0.691, 0.8432], ["O", 0.2371, 0.0518, 0.8424], ["O", 0.011, 0.5374, 0.6769], ["O", 0.8048, 0.2272, 0.8467], ["O", 0.6618, 0.8389, 0.6737], ["Ti", 0.2751, 0.7609, 0.9295], ["N", 0.9759, 0.81, 0.9075], ["Zr", 0.8355, 0.6798, 0.8701], ["O", 0.1705, 0.3257, 0.9601], ["Ti", 0.3133, 0.3204, 0.9351], ["O", 0.4955, 0.6504, 0.7249], ["O", 0.3525, 0.177, 0.6803], ["O", 0.6816, 0.0141, 0.7274], ["Ti", 0.518, 0.3592, 0.6996], ["O", 0.9893, 0.4786, 0.9598], ["Ti", 0.1308, 0.9654, 0.9289], ["Zr", 0.8434, 0.0114, 0.7553], ["O", 0.3271, 0.1574, 0.9572], ["N", 0.6676, 0.3464, 0.6791], ["O", 0.3734, 0.7116, 0.7878], ["Ti", 0.3277, 0.1774, 0.8771], ["O", 0.0316, 0.0243, 0.6728], ["N", 0.3348, 0.3469, 0.7267], ["O", 0.4965, 0.1474, 0.8527], ["O", 0.2582, 0.7959, 0.8819], ["Ti", 0.4645, 0.6409, 0.9011], ["Zr", 0.6704, 0.0126, 0.9345], ["Zr", 0.8523, 0.5236, 0.7081], ["O", 0.8368, 0.1841, 0.6729], ["Ti", 0.0001, 0.3475, 0.7453], ["O", 0.3382, 0.8149, 0.724], ["Zr", 0.5356, 0.8309, 0.704], ["Zr", 0.1188, 0.1163, 0.8164], ["N", 0.1653, 0.8221, 0.9519], ["Zr", 0.2192, 0.6846, 0.7629], ["O", 0.3384, 0.3293, 0.8525], ["O", 0.809, 0.1515, 0.9598], ["O", 0.2662, 0.9219, 0.7673], ["O", 0.3658, 0.8798, 0.83]]}, "definitions": "The barrier for holes is the channel's valence edge less the insulator's, and that for electrons is the insulator's conduction edge less the channel's. By our own rule, the glass's valence edge passes over one filled level for every 20 anions, which in oxides usually puts it 0.2 to 0.7 eV under the highest, and with nitrogen can put it further. Its conduction edge passes over up to as many empty levels that are spread over fewer than ten atoms.", "run_times": ["r²SCAN and HSE06 on the channel's crystal (4 atoms): 11 s on 16 vCPUs (Intel Xeon).", "melt, quench and vibrations of the glass with PET-MAD, 6 runs (104 atoms): 2,060 to 2,175 s each on 4 vCPUs (AMD EPYC).", "r²SCAN relaxation of the glass in the DFT code, 6 runs (104 atoms): 117 to 551 s each on 16 vCPUs (AMD EPYC, Intel Xeon).", "levels of the glass in the DFT code, once with HSE06 and twice with dielectric-dependent PBE0, 6 runs (104 atoms): 283 to 658 s each on 16 vCPUs (AMD EPYC, Intel Xeon).", "melt and quench of the insulator on the channel with PET-MAD, 10 runs (285 atoms): 1,115 to 1,453 s each on 16 vCPUs (AMD EPYC, Intel Xeon).", "r²SCAN relaxation of the stack in the DFT code, 10 runs (375 atoms): 290 to 982 s each on 16 vCPUs (AMD EPYC, Intel Xeon)."]}